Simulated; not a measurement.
{"formula": "SnO", "space_group": "Pmn2_1", "property": "point defect", "of": {"defect": "O vacancy"}, "method": {"name": "r²SCAN+rVV10 supercell at one k-point, searched from several starting structures in PBEsol, corrected for its size, and set against HSE06's band edges", "program": "VASP 6.6.1, with our DFT code for the band edges and the permittivity, and pydefect 0.10.1 for the correction", "known_error": "Seven anion vacancies' levels were 0.6 eV from measured ones on average; formation energies were 0.5 eV off for Schottky and Frenkel pairs, nearly all in halides, and a like calculation of neutral oxygen vacancies was 0.8 eV off."}, "notes": ["Charges from +2 to 0 were calculated, in a supercell of 48 atoms whose images lie 9.9 Å apart. There, at one mean-value k-point, away from Γ, VASP relaxed seven defect structures with PBEsol, and then, with r²SCAN+rVV10, the best at each charge that the defect held. A relaxation stops, often at its first step in the second functional, once it is predicted to gain under 4 meV more in the first or 8 meV in the second, and that gain is counted. One that runs out of steps may have up to 50 meV left. The size correction (after Kumagai and Oba) uses a static permittivity of 9.5 to 13.9 by axis.", "The remaining notes are on the crystal's structure and ground state.", "A real form can lie above another if it is made at high pressure or temperature. DFT can also misrank two forms, as r²SCAN puts rutile above anatase, and hcp Co above bcc.", "The gap in r²SCAN+rVV10 is typically 20 to 30% too narrow, by our tests."], "caution": "Some of these results are doubtful; see the notes after them.", "structure": {"cell": {"a": 3.303, "b": 5.757, "c": 4.001}, "sites": [["Sn", "2a", 0, 0.2295, 0], ["O", "2a", 0, 0.8936, 0.2156]], "relaxed_in": "r²SCAN+rVV10", "starting_structure": "a calculated one from the Materials Project"}, "values": {"host_band_gap_eV": 2.08, "stable_charges": [2, 1, 0], "further_charges_may_be_stable": true, "transition_levels": [{"charges": "+2/+1", "above_valence_band_eV": 0.55, "below_conduction_band_eV": 1.53}, {"charges": "+1/0", "above_valence_band_eV": 0.73, "below_conduction_band_eV": 1.35}], "formation_energy_with_fermi_level_at_valence_band_top_eV": {"+2": -0.11, "+1": 0.44, "0": 1.17}, "formation_energy_with_fermi_level_in_mid_gap_eV": 1.17, "growth_for_these_energies": {"favours_the_defect": "most", "chemical_potentials_from_elements_at_0_K_eV": {"O": -2.93}, "in_equilibrium_with": ["the phases into which the crystal would decompose, in its place", "elemental Sn", "solid SnO₂ from the Materials Project"]}, "unpaired_electrons": {"+2": 0, "+1": 1, "0": 0}, "capture_of_a_carrier": {"charge_before": 1, "captures": "electron", "zero_phonon_line_eV": 1.35, "relaxation_energy_eV": 0.64, "mean_phonon_energy_meV": 20, "huang_rhys_factor": 32.5, "classical_barrier_to_nonradiative_capture_eV": 0.2, "emission_peak_if_radiative_eV": 0.71, "emission_width_at_300_K_eV": 0.44}}, "ground_state": {"method": "r²SCAN+rVV10", "program": "our DFT code", "energy_above_hull_meV_per_atom": 130, "magnetic_order": "none"}, "notes_on_the_results": {"notes": ["Aligned by the mean electrostatic potential, HSE06's valence-band top lies 0.27 eV below r²SCAN+rVV10's, and its conduction-band bottom 0.16 eV above r²SCAN+rVV10's, whose gap is 1.65 eV with the supercell's settings. These values leave out spin–orbit coupling, which narrows the ground state's gap by 0.08 eV. Unless it is said below, a deep level stays put while those edges move, so its depth changes by that edge's shift.", "At a charge of +2, its 3 nearest Sn (at first 2.12 Å away) move about 0.4 Å outwards. At a charge of +1, with one unpaired electron and 58% of the atoms' spin on two Sn, its 3 nearest Sn (at first 2.12 Å away) move by up to 0.6 Å outwards. At a charge of 0, its 3 nearest Sn (at first 2.12 Å away) move about 0.15 Å inwards.", "These energies put the crystal 130 meV per atom above its competing phases of other formulas, so it is taken as level with them, which narrows the chemical potentials' range or fixes them.", "At a charge of +1 the defect can capture an electron from the conduction-band bottom, which frees 1.35 eV. The atoms then move, by 10.3 amu^½ Å in mass-weighted distance, and give 0.64 eV to phonons, so the emission peaks at 0.71 eV. Of that relaxation, 0.13 eV is the correction for the cell's size, mostly for the ions' polarisation beyond it. The motion and its forces are only those within the cell. By the forces that set off that motion, the phonons' mean energy is 20 meV, and so the Huang–Rhys factor is 32. That makes the band 0.26 eV wide at half its height in the cold, and 0.44 eV at 300 K. The two states' parabolas cross 0.20 eV up, which is the classical barrier to capture without light. Any error in HSE06's gap passes into these energies. Stiff modes rule the phonons' mean energy, so the Huang–Rhys factor is a lower bound. In our tests in GaN, this method's emission peaks were 0.15 to 0.9 eV too low.", "No run was made at a negative charge, since the search stops where PBEsol shows no level of the defect's own for more electrons, so such a state isn't ruled out.", "O₂ is taken as no richer than at 1000 K and 1 bar, and all else is at 0 K. With the Fermi level less than 0.06 eV above the valence-band top its energy is below zero, so it would form until it had pushed the Fermi level back. No growth is in equilibrium with so unstable a crystal. Its own atoms' chemical potentials are on average 0.13 eV higher than those that are used, and one element's may be many times that, which would shift the formation energies, but not the levels.", "The charge +1 is stable by only 0.09 eV, which is within this method's error, so it may not be stable at all.", "The remaining notes are on the crystal's structure and ground state.", "Another structure of this formula, a measured one (COD 1100021) in space group P4/nmm, lies 91 meV per atom below the crystal."]}, "run_times": {"this_property": ["Our DFT code, r²SCAN single point, 2 runs (4 atoms): 3 s (120 k-points) and 7 s (490 k-points) on 4 vCPUs (Intel Xeon 6975P-C).", "Our DFT code, r²SCAN single point with band energies, 3 runs (4 atoms, 120 k-points): from 3 s (bands at 20 k-points) to 8 s (bands at 151 k-points) on 4 vCPUs, summing to 15 s.", "Our DFT code, HSE06 single point with band energies (4 atoms, 120 k-points, bands at 5 k-points): 32 s on 16 vCPUs (AMD EPYC).", "Our DFT code, r²SCAN single point with band energies (4 atoms, 315 k-points, bands at 4 k-points): 5 s on 4 vCPUs (AMD EPYC).", "Our DFT code, r²SCAN DFPT Γ-point phonons, permittivity and Born charges with their ground state (4 atoms, 180 k-points, further k-points of its own for the field's response): 30 s on 4 vCPUs (Intel Xeon 6975P-C).", "pydefect, finite-size charge corrections, 7 runs: 2 to 3 s each on 4 vCPUs, summing to 15 s.", "Its runs, timed or not, include those on the perfect crystal, and any on an element, but not those behind its hull of competing phases."]}}